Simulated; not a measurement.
{"material": "amorphous C₅₈H₂₃Si₁₃N₆ at 2.253 g/cm³", "nominal_atomic_percent": {"C": 58.0, "H": 23.0, "N": 6.0, "Si": 13.0}, "how_its_cells_were_made": "Learned potentials (NEPs) cooled 6 melts of about 118 atoms (starting temperature 4000 K) at 8.8 to 140 K/ps, at the stated density. Of several coolings of each, the amorphous one of lowest energy was annealed by the learned potential PET-MAD. The amorphous ones were 5 from NEP89. VASP, in r²SCAN+rVV10 without spin, then relaxed each glass's atoms at 0 K. Springs hindered gas molecules from forming while it was hot. The density is an input. So fast a quench leaves far more dangling bonds than a real film has, and the composition may really crystallise or unmix.", "remarks": ["Some of these results are doubtful; see the notes after them."], "cell": "Number 4 of 5. One cell's values scatter about the glass's.", "atoms_in_the_cell": {"C": 67, "H": 27, "N": 7, "Si": 15}, "structure": {"method": "A learned potential's quench, last relaxed in r²SCAN+rVV10 by our DFT code.", "cubic_cell_side_angstrom": 9.986, "positions_angstrom": {"C": [[6.97, 3.99, 9.88], [8.52, 5.91, 9.87], [1.63, 3.45, 1.47], [7.69, 8.96, 2.61], [5.46, 1.12, 7.42], [2.78, 4.59, 6.92], [9.17, 2.4, 0.24], [1.21, 6.13, 6.43], [6.88, 2.53, 4.05], [3.05, 5.81, 7.66], [9.33, 3.76, 0.52], [6.0, 4.87, 9.46], [9.17, 8.41, 9.07], [5.85, 2.06, 6.36], [8.19, 3.29, 4.16], [8.24, 4.56, 0.2], [9.48, 2.61, 3.87], [0.8, 3.15, 4.39], [3.12, 2.89, 3.33], [3.76, 6.09, 3.93], [4.16, 5.81, 8.48], [1.47, 7.81, 8.28], [7.99, 1.79, 9.92], [1.71, 4.88, 6.04], [6.17, 6.25, 9.53], [1.32, 9.14, 3.39], [1.38, 2.15, 1.23], [6.68, 2.52, 9.97], [0.66, 4.3, 0.76], [8.14, 4.56, 4.89], [0.96, 7.65, 3.01], [9.46, 0.26, 7.48], [4.19, 3.37, 8.45], [8.15, 9.85, 6.71], [2.4, 8.25, 9.55], [0.52, 9.32, 4.81], [6.88, 1.8, 5.48], [0.54, 1.81, 0.05], [9.41, 4.82, 5.73], [3.99, 4.44, 1.62], [9.83, 6.33, 5.95], [4.76, 4.59, 8.79], [6.89, 4.99, 5.76], [5.58, 3.36, 3.69], [2.13, 2.48, 4.19], [2.88, 9.21, 3.11], [2.0, 6.74, 7.41], [3.24, 3.38, 7.43], [0.16, 7.46, 8.93], [8.16, 0.34, 9.76], [9.42, 9.87, 8.95], [7.79, 0.23, 3.16], [4.88, 6.87, 9.21], [5.09, 1.08, 3.12], [3.97, 6.63, 5.08], [0.69, 0.37, 9.72], [6.7, 1.31, 3.09], [4.58, 2.46, 3.42], [2.82, 3.78, 2.25], [0.93, 5.5, 0.17], [7.04, 9.36, 9.38], [7.9, 0.84, 5.61], [7.46, 6.8, 9.62], [7.84, 8.12, 9.39], [9.19, 4.16, 7.12], [9.88, 6.26, 9.62], [0.73, 4.2, 5.25]], "H": [[5.18, 2.89, 6.15], [0.15, 4.0, 7.63], [2.36, 1.68, 4.9], [5.96, 4.54, 5.42], [9.59, 1.34, 7.38], [2.84, 2.46, 7.03], [4.94, 7.81, 8.67], [0.65, 9.82, 0.69], [1.66, 8.3, 0.36], [0.46, 7.52, 2.04], [3.69, 5.12, 0.83], [8.31, 8.86, 6.24], [1.91, 1.36, 1.74], [8.61, 8.45, 2.36], [8.39, 9.98, 0.79], [0.95, 2.4, 9.19], [9.55, 2.44, 2.78], [6.23, 2.4, 1.0], [6.9, 1.71, 2.1], [7.01, 4.71, 6.8], [1.94, 5.86, 0.12], [8.57, 4.78, 7.76], [4.59, 3.67, 1.12], [8.69, 3.19, 6.99], [0.83, 9.84, 2.7], [9.18, 6.8, 6.7], [6.22, 9.33, 0.11]], "N": [[3.89, 0.79, 0.04], [4.97, 8.6, 1.45], [5.31, 8.59, 6.92], [6.43, 6.28, 2.8], [2.61, 0.16, 7.35], [5.52, 8.52, 4.23], [6.86, 6.47, 5.57]], "Si": [[6.1, 8.04, 2.66], [5.49, 7.5, 5.62], [2.51, 0.04, 9.14], [9.75, 7.48, 4.43], [4.18, 9.96, 6.63], [3.81, 7.52, 0.61], [7.71, 6.31, 4.03], [5.01, 1.87, 9.05], [9.16, 0.71, 4.35], [1.08, 9.38, 6.81], [2.78, 7.27, 2.77], [4.3, 9.74, 4.28], [5.11, 5.09, 3.02], [6.54, 9.63, 7.62], [4.12, 0.11, 1.72]]}}, "density": {"method": "It's an input.", "g_per_cm3": 2.25}, "pressure": {"method": "The static pressure at that density, in r²SCAN+rVV10 by our DFT code.", "known_error": "It was within 1.5 GPa of VASP's in 19 films. It depends on the quench, and isn't a prediction of a deposited film's stress.", "gpa": 1.0}, "thermal_conductivity": {"method": "Calculated by the harmonic theory of Allen and Feldman, in r²SCAN+rVV10 without spin, by our plane-wave PAW DFT code. That relaxed the cell's atoms again at its volume, to 0.003 eV/Å, and found its force constants by perturbation theory, at 500 eV and the k-point (¼, ¼, ¼). They were interpolated to 4×4×4 wavevectors. The long-ranged forces of the Born charges are left out in this cell, where the filled and empty levels at that k-point, which may be a defect's, lie within 0.5 eV, and the levels there are smeared by 0.05 eV. A mode's diffusivity sums its couplings to the others by the heat flux, and we gave that sum's delta function a Gaussian's standard deviation of 2.2 meV, which is four spacings of the lower half of the modes. The modes have Bose–Einstein statistics, and the structure is frozen at every temperature. Anharmonicity, the long free paths of sound waves, any electrons' heat and a film's interfaces are left out.", "known_error": "It failed its check, and can read far too low. For 17 films of silicon nitride, silicon and carbon at room temperature, it gave a median 0.7 of the measured value, and 0.4 to 1.0 for eight in ten. It told them apart no better than one constant does. Hydrogenated silicon came out at a third of the measured value, and a bulk diamond-like carbon at under a tenth. Three carbon films read 0.8 to 1.5 at room temperature, and 0.4 to 0.9 at 100 K.", "cautions": ["Some of these results are doubtful; see the notes after them."], "at_300_k_w_per_m_k": 1.15, "along_x_y_and_z_at_300_k_w_per_m_k": [1.49, 1.21, 0.759], "by_temperature_w_per_m_k": {"100 K": 0.421, "150 K": 0.671, "200 K": 0.874, "250 K": 1.03, "300 K": 1.15, "400 K": 1.33, "500 K": 1.43, "600 K": 1.51}, "notes_on_the_results": {"cautions": ["In this cell, halving or doubling the Gaussian changes the value at 100 K by 14%."]}}, "notes_on_the_results": {"remarks": ["1 of the 6 melts ended with crystallites or stacked layers, and is left out."]}, "run_times": ["r²SCAN+rVV10 relaxation, perturbation theory and Allen–Feldman sums in our DFT code (116 atoms): 539 s on 16 vCPUs (AMD EPYC)."]}